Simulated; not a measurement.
{"material": "amorphous Ge₁₂Si₈Te₈₀", "nominal_atomic_percent": {"Ge": 12.0, "Si": 8.0, "Te": 80.0}, "how_its_cells_were_made": "A learned potential (a NEP) cooled 6 melts of about 100 atoms (starting temperature 1200 K) at 0.7 K/ps, under 0.3 GPa, and another, PET-MAD, annealed them. VASP, in r²SCAN+rVV10 without spin, then relaxed each glass's atoms and volume at 0 K. The melts were cooled under a load, which was chosen to bring six trial glasses near their measured densities. So fast a quench leaves more disorder than a real glass has, and the composition may really crystallise or unmix.", "cells": 6, "density": {"method": "The volume that VASP's r²SCAN+rVV10 gave after the learned potential's quench.", "known_error": "It was about 4% under the measured density in 32 chalcogenide glasses and films.", "g_per_cm3": 5.32}, "thermal_conductivity": {"method": "Calculated by the harmonic theory of Allen and Feldman, in r²SCAN+rVV10 without spin, by our plane-wave PAW DFT code. That relaxed each cell's atoms again at its volume, to 0.003 eV/Å, and found its force constants by perturbation theory, at 300 eV and Γ. They were interpolated to 4×4×4 wavevectors, with the long-ranged forces of the Born charges. Those forces are left out in cells 2, 3, 5 and 6, where the filled and empty levels at that k-point, which may be a defect's, lie within 0.5 eV, and the levels there are smeared by 0.05 eV. A mode's diffusivity sums its couplings to the others by the heat flux, and we gave that sum's delta function a Gaussian's standard deviation of 0.27 to 0.28 meV, which is four spacings of the lower half of the modes. The modes have Bose–Einstein statistics, and the structure is frozen at every temperature. Anharmonicity, the long free paths of sound waves, any electrons' heat and a film's interfaces are left out.", "known_error": "It usually reads low, and it failed its check on changes. For about 35 chalcogenide glasses and films at room temperature, it gave a median of about 0.75 of the measured value, and 0.6 to 1.15 for eight in ten. Most bulk selenides read about 0.7, as did Ge₂Sb₂Te₅, the best-measured film, while one laboratory's films and two Te-rich glasses mostly read high. It followed the changes among bulk Ge–Ga–Se glasses, but among like tellurides it did worse than assuming none. Other temperatures are unchecked, and many such glasses soften or crystallise below 600 K.", "numerical_tests": "In tests on about ten chalcogenide cells, another k-point moved the value at 300 K by up to 4%, and the recommended 500 eV by about 1% at most. Leaving out the Born charges' forces lowered it by 2 to 6%. VASP's force constants, with our own sum, gave 7% more in one cell. Twice the atoms moved GeSe₂'s by −1 ± 3%.", "cautions": ["Some of these results are doubtful; see the notes after them."], "at_300_k_w_per_m_k": 0.122, "its_standard_error_over_the_cells": 0.002, "by_cell_at_300_k_w_per_m_k": {"1": 0.117, "2": 0.118, "3": 0.126, "4": 0.124, "5": 0.124, "6": 0.126}, "thermal_diffusivity_at_300_k_mm2_per_s": 0.108, "by_temperature_w_per_m_k": {"100 K": 0.117, "150 K": 0.12, "200 K": 0.121, "250 K": 0.122, "300 K": 0.122, "400 K": 0.123, "500 K": 0.123, "600 K": 0.123}, "notes_on_the_results": {"cautions": ["In cell 5, some interpolated modes away from Γ are imaginary, and are left out."]}}, "minimum_thermal_conductivity": {"method": "Cahill and Pohl's formula, for comparison, with the speeds of sound from Voigt's averages of VASP's r²SCAN+rVV10 elastic constants. For those a learned potential proposed how the ions follow a strain.", "known_error": "It reads high. For about 35 chalcogenides, the value at 300 K was a median 1.3 times the measured one, and 1.1 to 2.1 for eight in ten. Such cells' Young's moduli average about 14% under the measured ones, so the speeds are probably a little low.", "longitudinal_and_transverse_speeds_km_per_s": [2.21, 1.19], "at_300_k_w_per_m_k": 0.23, "at_high_temperature_w_per_m_k": 0.24}, "thermodynamics": {"method": "Our harmonic sums over the same r²SCAN+rVV10 modes of our DFT code, at constant volume.", "known_error": "They weren't checked against measurements. They leave out anharmonicity, expansion, the glass transition and the configurational entropy.", "heat_capacity_j_per_g_k": {"100 K": 0.173, "150 K": 0.194, "200 K": 0.204, "250 K": 0.209, "300 K": 0.213, "400 K": 0.216, "500 K": 0.218, "600 K": 0.219}, "vibrational_entropy_at_300_k_j_per_k_and_mole_of_atoms": 47.7, "zero_point_energy_mev_per_atom": 21.1}, "vibrations": {"method": "Our sums over the same harmonic r²SCAN+rVV10 modes and Allen–Feldman diffusivities of our DFT code, with the cells pooled. A participation ratio is 1 where all atoms share a mode's energy equally.", "known_error": "They weren't checked against measurements. In four cells of various glasses, VASP's wavenumbers agreed within about 5 cm⁻¹ (root mean square). So small a cell describes the lowest band poorly, and overstates a localised mode's participation ratio.", "columns": ["per cent of the modes", "their mean diffusivity in mm²/s", "per cent of the conductivity at 300 K", "their mean participation ratio at Γ", "per cent of the infrared intensity at Γ, by the Born charges of cells 1 and 4"], "by_wavenumber_per_cm": {"0 to 50": [24.1, 0.255, 58.6, 0.44, 8.5], "50 to 100": [34.7, 0.111, 36.7, 0.39, 24.5], "100 to 150": [15.3, 0.023, 3.3, 0.13, 16.7], "150 to 200": [11.4, 0.009, 1.0, 0.07, 9.1], "200 to 250": [6.6, 0.004, 0.2, 0.04, 10.9], "250 to 300": [0.7, 0.001, 0.0, 0.02, 0.7], "300 to 350": [4.0, 0.003, 0.1, 0.02, 16.4], "350 to 400": [3.1, 0.004, 0.1, 0.02, 13.2], "450 to 500": [0.2, 0.004, 0.0, 0.03, 0.0]}}, "run_times": ["r²SCAN+rVV10 relaxation, perturbation theory with a field and Allen–Feldman sums in our DFT code, 2 runs (100 atoms): 3,144 to 4,333 s each on 16 vCPUs (AMD EPYC).", "r²SCAN+rVV10 relaxation, perturbation theory and Allen–Feldman sums in our DFT code, 4 runs (100 atoms): 3,058 to 3,846 s each on 16 vCPUs (AMD EPYC)."]}